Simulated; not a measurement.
{"step": "SiI3CH3* → SiI2CH3* + I*", "face": "NbSi₂(10-12)", "about": "Part of a network of reactions for the thermal atomic layer deposition of NbSi2 on itself. The slab was cut from the crystal at rev-vdW-DF2's lattice (a = 4.810, c = 6.607 Å), and is 7.6 Å thick, with its lowest 52% of atoms held and Si outermost. In rev-vdW-DF2 it had the lowest surface energy, by only 1 to 3%, of 24 endings of 6 low-index faces that aren't polar, each in its smallest cell, at chemical potentials midway between those of the film's equilibria with its two neighbouring solids. In rev-vdW-DF2's tests of this slab with Cl, CO and an adatom, a finer k-mesh than the energies' moved an energy of adsorption by up to 0.006 eV (0.5%), a wider cell (where the site was the same) by 0.01 eV (1.0%), and more held layers by 0.03 eV (2.5%), where the percentages are of those energies' mean size.", "method": "Plane-wave PAW DFT in our DFT code. rev-vdW-DF2 made the structures and vibrations, from starts that learned potentials proposed, and r²SCAN+rVV10, optB88-vdW and RPBE are single points on those structures. optB88-vdW is close kin to rev-vdW-DF2, so their agreement shows little, and RPBE has no dispersion, so it binds large fragments too weakly. A star marks what is adsorbed. Each fragment is alone in its cell on a clean face, where a film that grows is crowded and rough. Energies are electronic, with no zero-point energy unless they say so. The slab is Nb27Si60, with its lowest 45 atoms held, in a cell of 1.53 nm² by 27.5 Å, with a dipole correction. Its k-mesh is 2×2 shifted for structures and 3×3 shifted for energies, which are extrapolated from a Gaussian smearing of 0.2 eV. Each energy had a search for lower electronic states. rev-vdW-DF2's also tested for a magnet, and the other methods have spin only where it found one. Wavenumbers are with the slab held still, so by the reduced mass the stretch of a bond to one of its atoms is too low, by up to about half where that atom is much the lighter. Reactants and products are each at their lowest found, and apart, from runs that aren't among those timed here. For a metal complex that any cycle doses, a whole silane, H2, O2, O3 and N2O, that is only among the forms in which it lands from the gas. Free molecules and solids were relaxed in rev-vdW-DF2 too, in cells and meshes of their own, and each method has one cutoff for them and the slab. Atoms count as bonded within 1.22 times the sum of their covalent radii plus 0.1 Å, and hollows of different stacking aren't told apart.", "search": "The learned potential PET-MAD began 18 scans and 40 guesses with the bonds half made, and refined the lowest, which it also tried at 24 other places. Another learned potential climbed from 32 copies of the lowest tops. DFT tried 2 of the lowest paths, and a lower one may exist. Moves between sites and conformers are taken to be faster than the step. One calculator jumped between all these structures, which is the likely cause of any warning on its trajectory's energy.", "known_errors": ["Against 15 barriers of small molecules on Ru, Rh, Ir and NiAl, derived from measurements (three are those of functionals that match molecular beams, one of them RPBE), the mean absolute error was 0.41 eV (46% of the mean size) in rev-vdW-DF2, 0.50 (55%) in r²SCAN+rVV10, 0.35 (39%) in optB88-vdW and 0.16 (18%) in RPBE. On average rev-vdW-DF2 put the 7 from the gas 0.56 eV (77%) too low, the 5 splittings on the surface 0.29 eV (31%) too low and the 3 recombinations 0.28 eV (22%) too high. In rev-vdW-DF2, 29 differences between them of over 0.2 eV (0.87 on average) were 58% off, and 86% had the right sign. So rev-vdW-DF2 missed our pass mark (0.2 eV and 25%, with differences under 50% off and 85% right in sign). RPBE met it. Trends between faces are barely tested. No measured case had a halogen, a precursor or a large ligand, or was on Mo or a silicide.", "A random 162 steps were searched again on PET-MAD alone, about three times as hard and from another seed. In rev-vdW-DF2 its top was over 0.1 eV lower (about 14% of a typical barrier) in 24, and that much higher in 11. Only 10 of the lower ones were converged saddles that lead to the products, and those were at most 0.5 eV lower.", "As a test of the program alone, VASP made r²SCAN+rVV10 single points on the same structures for 1099 steps of smaller fragments without spin. Its barriers differed from our DFT code's by a mean 0.004 eV (0.6% of their mean size), and by at most 0.03."], "outcome": "The top is a saddle that was converged on DFT's forces, with a negative curvature along its mode. DFT relaxations from its two sides gave the structures before and after it. Those could stop at 0.05 eV/Å, so either may be a shelf and no true minimum.", "top_above_the_reactants_eV": {"rev-vdW-DF2": 0.2, "r²SCAN+rVV10": 0.26, "optB88-vdW": 0.25, "RPBE": 0.31, "range": "0.11 eV, 43% of their mean size (0.06 eV without RPBE)"}, "top_above_the_free_molecule_eV": {"rev-vdW-DF2": -0.58, "r²SCAN+rVV10": -0.52, "optB88-vdW": -0.59, "RPBE": 0.68, "range": "1.27 eV, 214% of their mean size (0.07 eV without RPBE)", "signs": "differ, but only by RPBE's"}, "reaction_energy_eV": {"rev-vdW-DF2": -1.48, "r²SCAN+rVV10": -1.47, "optB88-vdW": -1.36, "RPBE": -1.14, "range": "0.34 eV, 25% of their mean size (0.12 eV without RPBE)", "signs": "agree"}, "rates": {"about": "By transition-state theory, at kT/h over the highest in free energy of the top and the two sides, with no tunnelling, diffusion or count of equivalent paths. Where two fragments meet, a constant is per site, and is to be multiplied by both coverages. The adsorbate's atoms vibrate harmonically on a rigid slab, with imaginary modes and those under 50 cm⁻¹ raised to that, which understates the entropy of what is loosely bound.", "°C": [200, 300, 400], "forward": {"rev-vdW-DF2_zero_point_change_to_the_top_eV": -0.02, "rev-vdW-DF2_prefactor_over_the_top_at_300_°C_per_s": "2.6e+12", "log10_rate_constant_per_s": {"rev-vdW-DF2": [10.5, 10.9, 11.1], "r²SCAN+rVV10": [9.8, 10.3, 10.6], "optB88-vdW": [10.0, 10.4, 10.7], "RPBE": [9.3, 9.9, 10.3], "range": [1.2, 1.0, 0.8], "range_without_RPBE": [0.7, 0.6, 0.5]}}, "backward": {"rev-vdW-DF2_zero_point_change_to_the_top_eV": 0.0, "rev-vdW-DF2_prefactor_over_the_top_at_300_°C_per_s": "2.0e+12", "log10_rate_constant_per_s": {"rev-vdW-DF2": [-5.5, -2.4, -0.2], "r²SCAN+rVV10": [-6.2, -3.0, -0.7], "optB88-vdW": [-4.8, -1.8, 0.3], "RPBE": [-3.1, -0.4, 1.4], "range": [3.1, 2.6, 2.1], "range_without_RPBE": [1.4, 1.2, 1.0]}}, "from_the_gas": {"about": "Of an ideal gas that is trapped at every collision, and then either leaves or takes this step, on 15 sites a nm².", "collisions_per_site_and_s_at_10_Pa": [3900.0, 3600.0, 3300.0], "log10_chance_per_collision": {"rev-vdW-DF2": [-0.1, -0.4, -0.8], "r²SCAN+rVV10": [-0.3, -0.8, -1.3], "optB88-vdW": [-0.1, -0.3, -0.8], "RPBE": [-12.7, -11.2, -10.2], "range": [12.6, 10.9, 9.4], "range_without_RPBE": [0.2, 0.5, 0.5]}}}, "in_rev-vdW-DF2": {"apart": {"SiI3CH3*": "I to 1 Nb", "SiI2CH3*": "Si to 1 Nb; I to 1 Nb", "I*": "I to 1 Nb and 1 Si"}, "along_the_path": {"before": {"eV_against_the_top_on_the_structures_mesh": -0.02, "parting_Si5–I8_Å": 2.57, "bonded": "I to 1 Nb (×2)"}, "top": {"eV_against_the_top_on_the_structures_mesh": 0.0, "parting_Si5–I8_Å": 2.64, "bonded": "I to 1 Nb (×2)"}, "after": {"eV_against_the_top_on_the_structures_mesh": -1.28, "parting_Si5–I8_Å": 3.79, "bonded": "Si to 1 Si; I to 1 Nb; I to 1 Nb and 1 Si"}}, "at_the_top": {"bonds_to_the_slab_Å": {"I6–Nb(s)": [3.02], "I8–Nb(s)": [2.98]}, "own_bonds_Å": {"C1–H2": 1.1, "C1–H3": 1.1, "C1–H4": 1.1, "C1–Si5": 1.87, "Si5–I6": 2.63, "Si5–I7": 2.47, "Si5–I8": 2.64}, "bader_charge_e": -0.14, "bader_charges_e": {"C1": -0.74, "H2": 0.04, "H3": 0.04, "H4": 0.04, "Si5": 1.55, "I6": -0.32, "I7": -0.45, "I8": -0.3}, "work_function_eV": {"clean": 4.98, "with_it": 4.54}, "d_band_centre_of_the_bonded_atoms_when_clean_eV": 0.64, "largest_move_of_a_slab_atom_Å": 0.24, "wavenumbers_cm-1": "33i 20 24 31 40 44 61 84 93 139 152 178 189 280 339 679 754 764 1212 1379 1380 2919 3002 3029", "structure_Å": "C1 0.00 0.00 2.98; H2 -0.26 -0.93 3.50; H3 0.16 -0.23 1.91; H4 0.93 0.42 3.40; Si5 -1.41 1.22 3.16; I6 -0.47 3.49 2.22; I7 -1.83 1.69 5.55; I8 -3.52 -0.07 2.23; Nb(s) 0.23 3.07 -0.69; Nb(s) -3.00 -0.52 -0.67"}}, "notes": ["SiI3CH3* is taken as it lands from the gas, with no full bond from its Si to the slab. A form with one may be much lower, and may be the one in which it lands on another face.", "In RPBE the reactant lies above the free molecule at this structure, so that method's rates here mean little."], "run_times": ["a search for a fragment's poses with the learned potential PET-MAD (95 atoms): 640 s on 16 vCPUs (Intel Xeon).", "a search for a step's saddles with the learned potential PET-MAD (95 atoms): 1,488 s on 16 vCPUs (AMD EPYC).", "rev-vdW-DF2 search for a saddle and its ends in our DFT code, with the learned potential PET-MAD choosing the steps, 2 runs (95 atoms): 752 to 1,122 s each on 16 vCPUs (AMD EPYC, Intel Xeon).", "rev-vdW-DF2 relaxation of a slab in our DFT code (87 atoms): 33 s on 16 vCPUs (AMD EPYC).", "rev-vdW-DF2 single point on a slab in our DFT code, with a search for lower electronic states, 3 runs (87 to 95 atoms): 26 to 555 s each on 16 vCPUs (AMD EPYC, Intel Xeon).", "r²SCAN+rVV10 single point on a slab in our DFT code, with a search for lower electronic states, 2 runs (87 to 95 atoms): 167 to 296 s each on 16 vCPUs (AMD EPYC).", "optB88-vdW single point on a slab in our DFT code, with a search for lower electronic states, 2 runs (87 to 95 atoms): 63 to 72 s each on 16 vCPUs (AMD EPYC).", "RPBE single point on a slab in our DFT code, with a search for lower electronic states, 2 runs (87 to 95 atoms): 49 to 64 s each on 16 vCPUs (AMD EPYC, Intel Xeon).", "searches for saddles and their ends with a learned potential, and not DFT (95 atoms): 28 s on one shared H100.", "rev-vdW-DF2 force constants of an adsorbate by finite differences in our DFT code, 2 runs (95 atoms): 379 to 495 s each on 16 vCPUs (AMD EPYC)."]}